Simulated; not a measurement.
{"formula": "Mo6Cr7", "space_group": "R-3m", "property": "relaxed structure and formation energy", "method": {"name": "r²SCAN", "program": "dft", "known_error": "On alloys and other crystals with few anions or none in our tests, it missed measured formation enthalpies by 0.05 eV per atom and volumes by 1.5% on average. Its competing phases and elements may have used any of our builds. Put on one zero, their energies agreed within 0.13 meV per atom in nine of ten, but about one magnetic run in fifty ended in another state."}, "notes": ["A learned potential took the relaxation's first steps, and DFT finished it. No distortion of lower symmetry was looked for, except any that an order of spins or orbitals brings, so the crystal may be unstable against one.", "The hull is built from a list of measured and predicted phases of these elements, in the same method. Most of those were relaxed by a learned potential and then loosely by DFT, which in a few left the potential's cell as it was.", "In our tests the cohesive energies of 22 transition metals missed by 0.4 eV per atom on average, and a compound carries its elements' errors in proportion.", "The states at the Fermi level are averaged over about 0.1 eV.", "A label such as Mo1 counts that element's sites, in the structure's order.", "The formation energy is relative to bcc Mo and antiferromagnetic bcc Cr.", "Our list of phases has no other structure of this formula, so none was compared.", "r²SCAN puts the magnetic metals Cr, Fe and Co too low in energy beside many of their compounds, so one that has been made can seem unstable, most of all where that element is among its competing phases. In our tests, the formation energies of CoSb, Co₂P, Zr₂Co, HfCo₂, FeGe, FeSi and Cr₃Si lay about 0.1 to 0.2 eV per atom above measured ones, but those of Pt's alloys with Cr or Fe (CrPt₃, FePt, FePt₃ and Fe₃Pt) lay about as far below."], "structure": {"cell": {"a": 4.804, "c": 26.286}, "sites": [["Mo", "6c", 0, 0, 0.1682], ["Mo", "6c", 0, 0, 0.3513], ["Mo", "6c", 0, 0, 0.453], ["Cr", "3a", 0, 0, 0], ["Cr", "18h", 0.1656, 0.8344, 0.7416]], "relaxed_in": "r²SCAN", "before_relaxation": {"source": "a calculated one from the Open Quantum Materials Database", "space_group": "R-3m", "cell": {"a": 4.81, "c": 26.363}, "sites": [["Mo", "6c", 0, 0, 0.1682], ["Mo", "6c", 0, 0, 0.351], ["Mo", "6c", 0, 0, 0.4527], ["Cr", "3a", 0, 0, 0], ["Cr", "18h", 0.1656, 0.8344, 0.7415]]}}, "values": {"formation_energy_eV_per_atom": 0.265, "energy_above_hull_meV_per_atom": 265, "cohesive_energy_eV_per_atom": 4.21, "band_gap_eV": 0.0, "states_at_fermi_level_per_eV_per_atom": 1.05, "unenhanced_sommerfeld_coefficient_mJ_per_K2_per_mol_of_atoms": 2.48, "density_g_per_cm3": 8.91, "volume_Å3_per_atom": 13.47, "magnetic_order": "none", "dimensions_of_bonding": 3, "is_polar": false, "nearest_neighbours_Å": {"Cr–Cr": 2.39, "Mo–Mo": 2.47, "Mo–Cr": 2.67}, "neighbours": {"Mo1": "6 Cr (3 at 2.74 and 3 at 2.82 Å) and 9 Mo (3 at 2.77, 3 at 3.02 and 3 at 3.05 Å)", "Mo2": "4 Mo (1 at 2.67 and 3 at 2.93 Å) and 12 Cr (3 at 2.80, 3 at 2.81 and 6 at 2.83 Å)", "Mo3": "8 Mo (2 at 2.47 to 2.67 and 6 at 3.02 to 3.05 Å) and 6 Cr at 2.67 Å", "Cr1": "6 Cr at 2.41 Å and 6 Mo at 2.81 Å [icosahedron]", "Cr2": "5 Cr (2 at 2.39, 1 at 2.41 and 2 at 2.42 Å) and 7 Mo at 2.67 to 2.83 Å [icosahedron]"}, "lowest_mixture_of_other_formulas": [{"formula": "Cr", "share_of_atoms": 0.538}, {"formula": "Mo", "share_of_atoms": 0.462}], "energy_above_that_mixture_meV_per_atom": 265}, "notes_on_the_results": {"notes": ["No lower state came from starting with parallel or opposed spins. The first, coarse run had moments, which died in the relaxation."]}, "run_times": {"relaxation_and_ground_state": ["The learned potential PET-OMat, first guess at the structure, which DFT may not use (13 atoms): 12 s on 4 vCPUs (AMD EPYC).", "r²SCAN single point, 12 runs (13 atoms): from 7 s (256 k-points, light settings) to 29 s (242 k-points, spin-polarised, light settings) on 4 vCPUs (AMD EPYC), summing to 3.6 min.", "r²SCAN single point, 13 runs (spin-polarised, light settings): from 13 s (13 atoms, 196 k-points) to 55 s (26 atoms, 128 k-points) on 16 vCPUs (AMD EPYC), summing to 6.5 min.", "r²SCAN relaxation, 4 runs (13 atoms, spin-polarised): from 21 s (256 k-points, 6 steps) to 27 s (242 k-points, 7 steps) on 16 vCPUs (AMD EPYC), summing to 95 s.", "r²SCAN single point with band energies (13 atoms, 256 k-points, bands at 154 k-points): 14 s on 16 vCPUs (AMD EPYC).", "Together these used 2.5 vCPU-hours."]}}